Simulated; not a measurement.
{"step": "SiH4* → SiH3* + H*", "covered_by": "F*, 21 in the cell, or 15.4 a nm²", "face": "C54-TiSi₂(111)", "about": "Part of a network of reactions for the thermal atomic layer deposition of TiSi2 on itself. The slab was cut from the crystal at rev-vdW-DF2's lattice (a = 4.805, b = 8.267, c = 8.541 Å), and is 6.9 Å thick, with its lowest 42% of atoms held and Si outermost. In rev-vdW-DF2 it had the lowest surface energy of 26 endings of 9 low-index faces that aren't polar, each in its smallest cell, at chemical potentials midway between those of the film's equilibria with its two neighbouring solids. In rev-vdW-DF2's tests of this slab with Cl, CO and an adatom, a finer k-mesh than the energies' moved an energy of adsorption by up to 0.01 eV (1.1%), a wider cell (where the site was the same) by 0.006 eV (0.5%), and more held layers by 0.04 eV (3.5%), where the percentages are of those energies' mean size. The film is taken to be this form of the crystal, though it may grow in another, or be amorphous.", "method": "Plane-wave PAW DFT in our DFT code. rev-vdW-DF2 made the structures and vibrations, from starts that learned potentials proposed, and r²SCAN+rVV10, optB88-vdW and RPBE are single points on those structures. optB88-vdW is close kin to rev-vdW-DF2, so their agreement shows little. RPBE has no dispersion, so it binds large fragments too weakly, to the slab and to each other. A star marks what is adsorbed. Energies are electronic, with no zero-point energy unless they say so. PET-MAD ran with D3 dispersion. The slab is Ti24Si48, with its lowest 30 atoms held, in a cell of 1.36 nm² by 25 Å, with a dipole correction. Its k-mesh is 2×2 shifted for structures and 3×3 for energies, which are extrapolated from a Gaussian smearing of 0.2 eV. Each energy had a search for lower electronic states. rev-vdW-DF2's also tested for a magnet, and the other methods have spin only where it found one. In a bond or a structure the slab's atoms are marked (s) and the layer's (l), and z is from the slab's highest atom under the layer alone. Atoms count as bonded within 1.22 times the sum of their covalent radii plus 0.1 Å, and hollows of different stacking aren't told apart. Wavenumbers are with the slab held still, so by the reduced mass the stretch of a bond to one of its atoms is too low, by up to about half where that atom is much the lighter. The layer is held still too, so the stretch of a heavy atom's bond to one of its light atoms can be several times too low. The layer's copies are spectators, and whatever the equation names is added to them. Every structure has that same count, which stay whole on the slab but are arranged anew, and its energy is taken against the layer alone, as its own search arranged it, which needn't be the lowest way. What is added can squeeze the spectators into the rest of a small cell, which can cost more than on a wide face at this coverage. Only a metal atom that is added, bare or in a complex, may bond to spectators, and not if one of its ligands is their like. Any other bond to one counts as another species, and so as another step. Whether such a layer would form, or last at a process's temperature, isn't tested here. Each reactant and product is at its lowest found, in a cell of its own with the whole layer. But SiH4* was sought by landing the free molecule, so a lower form may lie behind a barrier. A path may pass through such a form, and the values still count from the given one.", "the_layer_alone_in_rev-vdW-DF2": {"copies_by_their_bonds": {"F to 1 Si and 1 Ti": 11, "F to 1 Si": 9, "F to 2 Ti": 1}, "it_rebuilds_the_face": "It moves atoms of the slab by up to about 1.7 Å."}, "search": "The learned potential PET-MAD began 18 scans and 40 guesses with the bonds half made, tried tops in 112 further arrangements of the spectators, and refined the lowest. DFT tried 2 of its lowest paths, and a lower one may exist. Moves between sites, of the spectators too, are taken to be faster than the step.", "known_errors": ["Against 15 barriers of small molecules on Ru, Rh, Ir and NiAl, derived from measurements (three are those of functionals that match molecular beams, one of them RPBE), the mean absolute error was 0.41 eV (46% of the mean size) in rev-vdW-DF2, 0.50 (55%) in r²SCAN+rVV10, 0.35 (39%) in optB88-vdW and 0.16 (18%) in RPBE. On average rev-vdW-DF2 put the 7 from the gas 0.56 eV (77%) too low, the 5 splittings on the surface 0.29 eV (31%) too low and the 3 recombinations 0.28 eV (22%) too high. In rev-vdW-DF2, 29 differences between them of over 0.2 eV (0.87 on average) were 58% off, and 86% had the right sign. So rev-vdW-DF2 missed our pass mark (0.2 eV and 25%, with differences under 50% off and 85% right in sign). RPBE met it. Trends between faces are barely tested. No measured case had a halogen, a precursor or a large ligand, or was on Mo or a silicide.", "That check is of clean faces. Among spectators only two values were checked, water's binding among O on Ru and CO's barrier to burning among O on Rh (with 0.44 of a layer, against the measured 0.5), and the mean absolute error was 0.18 eV (20% of the mean size) in rev-vdW-DF2, 0.33 (37%) in r²SCAN+rVV10, 0.18 (21%) in optB88-vdW and 0.27 (30%) in RPBE. These are too few for a pass.", "A lower arrangement may exist. A fragment that is no step's reactant has seldom had such a start.", "Of 161 random states and tops on covered faces, a search twice as long from another seed found one lower by over 0.1 eV for 29 (18%), by 1.12 eV at most, and only a higher one for 25. It found one for 1 of the 2 that had none.", "In 14 random cases with no spin in the narrower cells, VASP's r²SCAN+rVV10 gave the saddles' heights over their two ends within 0.008 eV of this program's on average (1.0% of their mean size), and 0.04 eV at worst."], "outcome": "The top is a saddle that was converged on DFT's forces, with a negative curvature along its mode. DFT relaxations from its two sides gave the structures before and after it. Those could stop at 0.05 eV/Å, so either may be a shelf and no true minimum.", "top_above_the_reactants_eV": {"covered": {"rev-vdW-DF2": 1.34, "r²SCAN+rVV10": 1.31, "optB88-vdW": 1.44, "RPBE": 1.85, "range": "0.54 eV, 36% of their mean size (0.13 eV without RPBE)"}}, "top_above_the_free_molecule_eV": {"covered": {"rev-vdW-DF2": 1.09, "r²SCAN+rVV10": 1.05, "optB88-vdW": 1.09, "RPBE": 2.01, "range": "0.96 eV, 73% of their mean size (0.04 eV without RPBE)", "signs": "agree"}, "clean": {"r²SCAN+rVV10": -0.36, "optB88-vdW": -0.3, "RPBE": 0.18}}, "top_above_the_products_eV": {"covered": {"r²SCAN+rVV10": 1.37, "optB88-vdW": 1.41, "RPBE": 1.96}, "clean": {"r²SCAN+rVV10": 0.37, "optB88-vdW": 0.3, "RPBE": 0.28}}, "reaction_energy_eV": {"covered": {"r²SCAN+rVV10": -0.05, "optB88-vdW": 0.03, "RPBE": -0.11, "signs": "differ"}}, "rise_of_the_top_from_the_clean_face_eV": {"r²SCAN+rVV10": 1.42, "optB88-vdW": 1.39, "RPBE": 1.83, "signs": "agree"}, "rates": {"about": "By transition-state theory, at kT/h over the highest in free energy of the top and the two sides, with no tunnelling, diffusion or count of equivalent paths. Where two fragments meet, a constant is per site, and is to be multiplied by both coverages. The adsorbate's atoms vibrate harmonically on a rigid slab, with imaginary modes and those under 50 cm⁻¹ raised to that, which understates the entropy of what is loosely bound. They leave out the layer's own vibrations and the entropy of its arrangements.", "°C": [200, 300, 400], "forward": {"rev-vdW-DF2_zero_point_change_to_the_top_eV": -0.02, "rev-vdW-DF2_prefactor_over_the_top_at_300_°C_per_s": "1.2e+11", "log10_rate_constant_per_s": {"rev-vdW-DF2": [-3.0, -0.5, 1.2], "r²SCAN+rVV10": [-2.7, -0.3, 1.4], "optB88-vdW": [-4.0, -1.4, 0.5], "RPBE": [-8.3, -5.0, -2.6], "range_without_RPBE": [1.1, 0.9]}}, "backward": {"rev-vdW-DF2_zero_point_change_to_the_top_eV": -0.06, "rev-vdW-DF2_prefactor_over_the_top_at_300_°C_per_s": "2.1e+12", "log10_rate_constant_per_s": {"rev-vdW-DF2": [-1.0, 1.4, 3.0], "r²SCAN+rVV10": [-1.6, 0.8, 2.6], "optB88-vdW": [-2.1, 0.4, 2.2], "RPBE": [-7.9, -4.4, -1.9], "range": [6.9, 5.8, 4.9], "range_without_RPBE": [1.1, 1.0, 0.8]}}, "from_the_gas": {"about": "Of an ideal gas that is trapped at every collision, and then either leaves or takes this step, on 15 sites a nm². It assumes a free way to where the path begins, which may be a ready hole in the layer, so the real chance may be orders of magnitude lower.", "collisions_per_site_and_s_at_10_Pa": [14000.0, 13000.0, 12000.0], "log10_chance_per_collision_if_the_way_in_is_free": {"rev-vdW-DF2": [-15.1, -12.9, -11.4], "r²SCAN+rVV10": [-14.7, -12.6, -11.1], "optB88-vdW": [-15.1, -12.9, -11.4], "RPBE": [-24.9, -21.0, -18.2], "range": [10.2, 8.4, 7.1], "range_without_RPBE": [0.4, 0.3, 0.3]}}}, "in_rev-vdW-DF2": {"apart": {"SiH4*": "it lies clear of the slab", "H*": "H to 1 Si", "SiH3*": "Si to 1 Si"}, "along_the_path": {"before": {"eV_against_the_top_on_the_structures_mesh": -1.33, "parting_Si1–H5_Å": 1.5, "bonded": "it lies clear of the slab"}, "top": {"eV_against_the_top_on_the_structures_mesh": 0.0, "parting_Si1–H5_Å": 1.93, "bonded": "Si to 1 Si; H to 1 Si and 1 Ti"}, "after": {"eV_against_the_top_on_the_structures_mesh": -0.1, "parting_Si1–H5_Å": 2.36, "bonded": "Si to 1 Si; H to 1 Si and 1 Ti"}}, "at_the_top": {"bonds_to_the_slab_Å": {"Si1–Si(s)": [2.67], "H5–Si(s)": [1.59], "H5–Ti(s)": [2.01]}, "own_bonds_Å": {"Si1–H2": 1.49, "Si1–H3": 1.48, "Si1–H4": 1.48}, "bader_charge_e": -0.19, "bader_charges_e": {"Si1": 2.28, "H2": -0.62, "H3": -0.58, "H4": -0.6, "H5": -0.66}, "work_function_eV": {"the_layer_alone": 6.47, "with_it": 6.13}, "wavenumbers_cm-1": "349i 137 173 237 319 477 613 689 807 909 952 1642 2181 2239 2254", "to_the_nearest_spectators_Å": ["H4–F(l) 2.27", "H2–F(l) 2.48", "Si1–F(l) 2.88"]}}, "notes": ["The clean face's top is no saddle.", "The two faces' tops are bound in unlike ways, so their difference includes a change of path.", "In RPBE the reactant lies above the free molecule at this structure, so barriers and rates from that state mean little there."], "doubts": ["Some of these results are doubtful; see the notes after them."], "notes_on_the_results": {"doubts": ["SiH4*, with the layer, moves an atom of the slab by about 1.8 Å, so it doesn't simply lie on the face as that was cut.", "H*, with the layer, moves an atom of the slab by about 2.27 Å, so it doesn't simply lie on the face as that was cut.", "In rev-vdW-DF2 1 of 5 starts of H* didn't stay as they were. The lowest of those moved an atom of the surface by 2.5 Å, 0.01 eV below the given state, which may be short-lived.", "SiH3*, with the layer, moves an atom of the slab by about 2.2 Å, so it doesn't simply lie on the face as that was cut.", "The top, with the layer, moves an atom of the slab by about 2.08 Å, so it doesn't simply lie on the face as that was cut.", "The top is taken against the reactant's rearranged layer too.", "In rev-vdW-DF2 the minimum just after the top is shallow, and lies about 1.20 eV above the products' own states. The way on from there wasn't followed, so the barrier may be too low."]}, "run_times": ["a search for a fragment's layers with the learned potential PET-MAD (102 atoms): 4,499 s on 16 vCPUs (AMD EPYC).", "anneals by molecular dynamics, and relaxations with a learned potential, and not DFT (93 atoms): 82 s on one shared H100.", "relaxations with a learned potential, and not DFT (93 atoms): 4 s on one shared H100.", "rev-vdW-DF2 relaxation of a slab in our DFT code, 5 runs (93 atoms): 66 to 126 s each on 16 vCPUs (AMD EPYC).", "rev-vdW-DF2 single point on a slab in our DFT code, with a search for lower electronic states, 6 runs (93 to 98 atoms): 30 to 267 s each on 16 vCPUs (AMD EPYC, Intel Xeon).", "a search for a fragment's poses with the learned potential PET-MAD (77 atoms): 201 s on 16 vCPUs (AMD EPYC).", "a search for a step's saddles with the learned potential PET-MAD, 2 runs (77 to 98 atoms): 1,194 to 2,474 s each on 16 vCPUs (AMD EPYC, Intel Xeon).", "a search for a fragment's poses among spectators with the learned potential PET-MAD (98 atoms): 814 s on 16 vCPUs (Intel Xeon).", "rev-vdW-DF2 search for a saddle and its ends in our DFT code, with the learned potential PET-MAD choosing the steps (98 atoms): 1,174 s on 16 vCPUs (Intel Xeon).", "r²SCAN+rVV10 single point on a slab in our DFT code, with a search for lower electronic states, 3 runs (93 to 98 atoms): 144 to 540 s each on 16 vCPUs (AMD EPYC, Intel Xeon).", "optB88-vdW single point on a slab in our DFT code, with a search for lower electronic states, 3 runs (93 to 98 atoms): 48 to 72 s each on 16 vCPUs (AMD EPYC).", "RPBE single point on a slab in our DFT code, with a search for lower electronic states, 3 runs (93 to 98 atoms): 29 to 82 s each on 16 vCPUs (AMD EPYC, Intel Xeon).", "rev-vdW-DF2 force constants of an adsorbate by finite differences in our DFT code (98 atoms): 480 s on 16 vCPUs (Intel Xeon)."]}